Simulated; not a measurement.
{"formula": "Sr2IrN", "space_group": "P4/mmm", "property": "plasma frequency and Fermi velocity", "method": {"name": "r²SCAN+rVV10", "program": "The DFT code and BoltzTraP2 26.3.1", "known_error": "In our tests on 28 metals, its plasma frequencies missed the measured ones by 13% in the median and were mostly too high, most of all in the magnets Fe and FeSn, at 1.7 and 2.6 times the measured."}, "notes": ["BoltzTraP2 interpolated the bands from 184 irreducible k-points. The sums over the Fermi surface are at 300 K, without spin–orbit coupling. The plasma frequency is Drude's, unscreened. All electrons are taken to have one mean free path λ, which isn't calculated. Correlations that make electrons heavier are left out."], "caution": "Some of these results are doubtful; see the notes after them.", "values": {"plasma_frequency_eV": 4.22, "rms_fermi_velocity_1e5_m_per_s": 5.91, "resistivity_times_mean_free_path_1e-16_ohm_m2": 17.4, "lowest_plasma_frequency_eV": 1.87, "highest_plasma_frequency_eV": 6.82, "resistivity_times_mean_free_path_along_best_axis_1e-16_ohm_m2": 6.98, "resistivity_times_mean_free_path_along_worst_axis_1e-16_ohm_m2": 68.2}, "structure": {"cell": {"a": 5.35, "c": 3.761}, "sites": [["Sr", "2e", 0, 0.5, 0.5], ["Ir", "1a", 0, 0, 0], ["N", "1b", 0, 0, 0.5]], "relaxed_in": "r²SCAN+rVV10", "starting_structure": "a calculated one from the Alexandria database"}, "ground_state": {"method": "r²SCAN+rVV10", "program": "dft", "energy_above_hull_meV_per_atom": 7, "magnetic_order": "none"}, "notes_on_the_results": {"notes": ["The plasma frequency is 1.87 eV in the ab plane and 6.82 along c, with a root mean square of 4.22. On their own k-mesh, these sums have 0.53 states per eV and atom at the Fermi level.", "The resistivity times λ is 68.2 × 10⁻¹⁶ Ω m² in the ab plane and 6.98 along c, with a harmonic mean of 17.4.", "Its free electrons move almost only along one direction. Such a metal often opens a gap by a Peierls distortion, which needs a larger cell or less symmetry than the relaxation allows."]}, "run_times": {"this_property": ["r²SCAN+rVV10 single point with band energies, 3 runs (4 atoms, 432 k-points): from 11 s (bands at 80 k-points) to 16 s (bands at 320 k-points) on 4 vCPUs (AMD EPYC), summing to 39 s.", "BoltzTraP2, band interpolation and Boltzmann transport, 2 runs (4 atoms, 4 bands): 4 s (80 irreducible k-points) and 4 s (184 irreducible k-points) on 4 vCPUs (AMD EPYC).", "Together these used 3.1 vCPU-minutes."]}}